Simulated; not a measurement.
{"formula": "AgCuSe2", "space_group": "C2/m", "property": "relaxed structure and formation energy", "method": {"name": "r²SCAN", "program": "dft", "known_error": "On compounds other than oxides and halides in our tests, it missed measured formation enthalpies by 0.06 eV per atom and volumes by 1.6% on average. Its competing phases and elements may have used one too. Put on one zero, their energies agreed within 0.13 meV per atom in nine of ten, but about one magnetic run in fifty ended in another state."}, "notes": ["A learned potential took the relaxation's first steps, and DFT finished it. No distortion of lower symmetry was looked for, except any that an order of spins or orbitals brings, so the crystal may be unstable against one.", "The hull is built from a list of measured and predicted phases of these elements, in the same method. Most of those were relaxed by a learned potential and then loosely by DFT, which in a few left the potential's cell as it was.", "In our tests the cohesive energies of 22 transition metals missed by 0.4 eV per atom on average, and a compound carries its elements' errors in proportion.", "The states at the Fermi level are averaged over about 0.1 eV.", "The formation energy is relative to fcc Ag, fcc Cu and trigonal Se.", "Our list of phases has no other structure of this formula, so none was compared."], "structure": {"cell": {"a": 7.75, "b": 3.564, "c": 6.48, "beta": 112.4}, "sites": [["Ag", "2a", 0, 0, 0], ["Cu", "2d", 0, 0.5, 0.5], ["Se", "4i", 0.1676, 0, 0.7278]], "relaxed_in": "r²SCAN", "before_relaxation": {"source": "a calculated one from the Alexandria database", "space_group": "C2/m", "cell": {"a": 7.931, "b": 3.615, "c": 6.498, "beta": 113.17}, "sites": [["Ag", "2a", 0, 0, 0], ["Cu", "2d", 0, 0.5, 0.5], ["Se", "4i", 0.1661, 0, 0.7302]]}}, "values": {"formation_energy_eV_per_atom": -0.145, "energy_above_hull_meV_per_atom": 12, "cohesive_energy_eV_per_atom": 3.1, "band_gap_eV": 0.0, "states_at_fermi_level_per_eV_per_atom": 0.24, "unenhanced_sommerfeld_coefficient_mJ_per_K2_per_mol_of_atoms": 0.55, "density_g_per_cm3": 6.61, "volume_Å3_per_atom": 20.68, "magnetic_order": "none", "dimensions_of_bonding": 3, "is_polar": false, "nearest_neighbours_Å": {"Cu–Se": 2.36, "Ag–Se": 2.56}, "neighbours": {"Ag": "6 Se (2 at 2.56 and 4 at 3.08 Å, the nearest two 180° apart)", "Cu": "4 Se at 2.36 Å [CuSe₄ square, angles 82 to 98°]", "Se": "2 Cu at 2.36 Å and 3 Ag (1 at 2.56 and 2 at 3.08 Å)"}, "shortest_distances_of_other_pairs_Å": {"Ag–Ag": 3.56, "Cu–Cu": 3.56, "Ag–Cu": 3.7}, "lowest_mixture_of_other_formulas": [{"formula": "CuSe", "space_group": "P-3m1", "share_of_atoms": 0.5, "formation_energy_eV_per_atom": -0.203, "structure_is_from": "our own calculations"}, {"formula": "AgSe2", "space_group": "Pnnm", "share_of_atoms": 0.25, "formation_energy_eV_per_atom": -0.088, "structure_is_by_analogy": true}, {"formula": "Ag2Se", "space_group": "P2_12_12_1", "share_of_atoms": 0.25, "formation_energy_eV_per_atom": -0.132, "structure_is_from": "the Materials Project"}], "energy_above_that_mixture_meV_per_atom": 12}, "notes_on_the_results": {"notes": ["Through its 6 Se, Ag shares edges with 6 Ag and 2 Cu, and corners with 8 Cu. Through its 4 Se, Cu shares edges with 2 Ag and 2 Cu, and corners with 8 Ag.", "The strongest bonds, judged by their lengths, form a three-dimensional network, which would be layers without the Ag–Se bonds of 3.08 Å or more.", "The relaxed crystal is itself among the listed phases, one from Alexandria.", "No lower state came from starting with parallel spins.", "Its electrons could fill whole bands, but these overlap the next by at least 1.06 eV."]}, "run_times": {"relaxation_and_ground_state": ["The learned potential PET-MAD, first guess at the structure, which DFT may not use (4 atoms): 12 s on 4 vCPUs (Intel Xeon).", "r²SCAN single point, 4 runs (4 atoms): from 9 s (120 k-points, spin-polarised) to 13 s (400 k-points, spin-polarised, light settings) on 4 vCPUs (AMD EPYC), summing to 46 s.", "r²SCAN relaxation, 2 runs (4 atoms, 7 steps): 12 s (480 k-points) and 43 s (2,800 k-points) on 16 vCPUs (AMD EPYC).", "r²SCAN single point with band energies (4 atoms, 576 k-points, bands at 766 k-points): 10 s on 16 vCPUs (AMD EPYC).", "Together these used 21 vCPU-minutes."]}}